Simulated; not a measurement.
{"formula": "Nb3V3Rh2", "space_group": "Pmm2", "property": "Bader charges", "method": {"name": "r²SCAN, with Bader's analysis of the density", "program": "our DFT code", "known_error": "In our tests on over 100 crystals, our DFT code's and VASP's mean charges of an element differed by 0.01 e in the median, and by about 0.3 e at most, in perchlorates, where our DFT code's match a calculation with all the electrons."}, "notes": ["Sites are numbered by element in the order of the structure's list, and are given only where an element's atoms differ by 0.05 e or more.", "A Bader charge is not an oxidation state: in a salt it's usually smaller, and in an alloy it also counts how the atoms share the space.", "Our own script averages the atoms' charges, and gives any maximum of the density on a bond between two like atoms of a non-metal or metalloid to those atoms.", "Electrons between the atoms, as in an electride, count as an atom's unless the density has a maximum there."], "structure": {"cell": {"a": 4.939, "b": 5.013, "c": 4.945}, "sites": [["Nb", "1a", 0, 0, 0], ["Nb", "2h", 0.5, 0.2516, 0.2631], ["V", "1a", 0, 0, 0.5061], ["V", "2f", 0.248, 0.5, 0.7556], ["Rh", "1b", 0, 0.5, 0.2616], ["Rh", "1c", 0.5, 0, 0.7562]], "relaxed_in": "r²SCAN", "starting_structure": "a calculated one from the Open Quantum Materials Database"}, "values": {"mean_charges_e": {"Nb": 0.61, "V": 0.66, "Rh": -1.9}, "charges_of_unlike_sites_e": {"Nb1": 0.57, "Nb2": 0.63}, "mean_basin_volumes_Å3": {"Nb": 14.9, "V": 11.9, "Rh": 21.1}}, "ground_state": {"method": "r²SCAN", "program": "our DFT code", "energy_above_hull_meV_per_atom": 69, "magnetic_order": "none"}, "run_times": {"this_property": ["Our DFT code, r²SCAN single point with Bader charges (8 atoms, 686 k-points): 79 s on 4 vCPUs (Intel Xeon)."]}}